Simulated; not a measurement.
{"formula": "SrCuZn6", "space_group": "P4/mmm", "property": "relaxed structure and formation energy", "method": {"name": "r²SCAN", "program": "dft", "known_error": "On alloys and other crystals with few anions or none in our tests, it missed measured formation enthalpies by 0.05 eV per atom and volumes by 1.5% on average. Its competing phases and elements may have used any of our builds. Put on one zero, their energies agreed within 0.13 meV per atom in nine of ten, but about one magnetic run in fifty ended in another state."}, "notes": ["A learned potential took the relaxation's first steps, and DFT finished it. No distortion of lower symmetry was looked for, except any that an order of spins or orbitals brings, so the crystal may be unstable against one.", "The hull is built from a list of measured and predicted phases of these elements, in the same method. Most of those were relaxed by a learned potential and then loosely by DFT, which in a few left the potential's cell as it was.", "In our tests the cohesive energies of 22 transition metals missed by 0.4 eV per atom on average, and a compound carries its elements' errors in proportion.", "The states at the Fermi level are averaged over about 0.1 eV.", "A label such as Zn1 counts that element's sites, in the structure's order.", "The formation energy is relative to fcc Sr (ferromagnetic in r²SCAN, unlike the real metal; the moments lower that metal by about 8 meV per Sr atom), fcc Cu and hcp Zn.", "Our list of phases has no other structure of this formula, so none was compared."], "values": {"formation_energy_eV_per_atom": -0.122, "energy_above_hull_meV_per_atom": 110, "cohesive_energy_eV_per_atom": 1.94, "band_gap_eV": 0.0, "states_at_fermi_level_per_eV_per_atom": 0.41, "unenhanced_sommerfeld_coefficient_mJ_per_K2_per_mol_of_atoms": 0.96, "density_g_per_cm3": 6.22, "volume_Å3_per_atom": 18.13, "magnetic_order": "none", "dimensions_of_bonding": 3, "is_polar": false, "nearest_neighbours_Å": {"Cu–Zn": 2.49, "Zn–Zn": 2.56, "Sr–Zn": 3.25}, "neighbours": {"Sr": "16 Zn (8 at 3.25 and 8 at 3.47 Å)", "Cu": "8 Zn at 2.49 Å [cube]", "Zn1": "5 Zn (1 at 2.56 and 4 at 2.57 Å) and 4 Sr at 3.25 Å", "Zn2": "2 Cu at 2.49 Å, 7 Zn (2 at 2.57, 1 at 2.61 and 4 at 2.99 Å) and 2 Sr at 3.47 Å"}, "lowest_mixture_of_other_formulas": [{"formula": "SrCu2Zn9", "space_group": "I4_1/amd", "share_of_atoms": 0.5, "formation_energy_eV_per_atom": -0.216, "structure_is_from": "Alexandria"}, {"formula": "SrZn5", "space_group": "Pnma", "share_of_atoms": 0.375, "formation_energy_eV_per_atom": -0.26, "structure_is_from": "the Materials Project"}, {"formula": "SrCu2Zn3", "space_group": "Cmcm", "share_of_atoms": 0.125, "formation_energy_eV_per_atom": -0.209, "structure_is_from": "Alexandria"}], "energy_above_that_mixture_meV_per_atom": 110}, "structure": {"cell": {"a": 4.229, "c": 8.112}, "sites": [["Sr", "1a", 0, 0, 0], ["Cu", "1b", 0, 0, 0.5], ["Zn", "2h", 0.5, 0.5, 0.1579], ["Zn", "4i", 0, 0.5, 0.339]], "relaxed_in": "r²SCAN", "before_relaxation": {"source": "a calculated one from the Alexandria database", "space_group": "P4/mmm", "cell": {"a": 4.316, "c": 8.142}, "sites": [["Sr", "1a", 0, 0, 0], ["Cu", "1b", 0, 0, 0.5], ["Zn", "2h", 0.5, 0.5, 0.1572], ["Zn", "4i", 0, 0.5, 0.3371]]}}, "notes_on_the_results": {"notes": ["No lower state came from starting with parallel spins."]}, "run_times": {"relaxation_and_ground_state": ["The learned potential PET-MAD, first guess at the structure, which DFT may not use (8 atoms): 12 s on 4 vCPUs (AMD EPYC).", "r²SCAN single point, 5 runs (8 atoms): from 11 s (216 k-points, light settings) to 18 s (576 k-points) on 4 vCPUs (Intel Xeon), summing to 74 s.", "r²SCAN relaxation (8 atoms, 294 k-points, 5 steps): 19 s on 4 vCPUs (Intel Xeon).", "r²SCAN single point with band energies (8 atoms, 294 k-points, bands at 160 k-points): 23 s on 4 vCPUs (Intel Xeon).", "Together these used 8.5 vCPU-minutes."]}}